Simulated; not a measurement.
{"formula": "Pd3Ag2Au3", "space_group": "Immm", "property": "Bader charges", "method": {"name": "r²SCAN, with Bader's analysis of the density", "program": "our DFT code", "known_error": "In our tests on over 100 crystals, our DFT code's and VASP's mean charges of an element differed by 0.01 e in the median, and by about 0.3 e at most, in perchlorates, where our DFT code's match a calculation with all the electrons."}, "notes": ["Sites are numbered by element in the order of the structure's list, and are given only where an element's atoms differ by 0.05 e or more.", "A Bader charge is not an oxidation state: in a salt it's usually smaller, and in an alloy it also counts how the atoms share the space.", "Our own script averages the atoms' charges, and gives any maximum of the density on a bond between two like atoms of a non-metal or metalloid to those atoms.", "Electrons between the atoms, as in an electride, count as an atom's unless the density has a maximum there.", "The values leave out spin–orbit coupling."], "structure": {"cell": {"a": 3.954, "b": 4.076, "c": 16.272}, "sites": [["Pd", "2a", 0, 0, 0], ["Pd", "4j", 0.5, 0, 0.3759], ["Ag", "4i", 0, 0, 0.2505], ["Au", "2c", 0.5, 0.5, 0], ["Au", "4j", 0.5, 0, 0.1244]], "relaxed_in": "r²SCAN", "starting_structure": "a calculated one from the Open Quantum Materials Database"}, "values": {"mean_charges_e": {"Pd": 0.02, "Ag": 0.19, "Au": -0.15}, "charges_of_unlike_sites_e": {"Pd1": 0.07, "Pd2": -0.01, "Au1": -0.09, "Au2": -0.18}, "mean_basin_volumes_Å3": {"Pd": 15.6, "Ag": 15.4, "Au": 17.8}}, "ground_state": {"method": "r²SCAN", "program": "our DFT code", "energy_above_hull_meV_per_atom": 0, "magnetic_order": "none"}, "run_times": {"this_property": ["Our DFT code, r²SCAN single point with Bader charges (8 atoms, 675 k-points): 37 s on 4 vCPUs (AMD EPYC)."]}}